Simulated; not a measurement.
{"formula": "MgAg5", "space_group": "R32", "property": "relaxed structure and formation energy", "method": {"name": "r²SCAN", "program": "dft", "known_error": "On alloys and other crystals with few anions or none in our tests, it missed measured formation enthalpies by 0.05 eV per atom and volumes by 1.5% on average. Its competing phases and elements may have used any of our builds. Put on one zero, their energies agreed within 0.13 meV per atom in nine of ten, but about one magnetic run in fifty ended in another state."}, "notes": ["A learned potential took the relaxation's first steps, and DFT finished it. No distortion of lower symmetry was looked for, except any that an order of spins or orbitals brings, so the crystal may be unstable against one.", "The hull is built from a list of measured and predicted phases of these elements, in the same method. Most of those were relaxed by a learned potential and then loosely by DFT, which in a few left the potential's cell as it was.", "In our tests the cohesive energies of 22 transition metals missed by 0.4 eV per atom on average, and a compound carries its elements' errors in proportion.", "The states at the Fermi level are averaged over about 0.1 eV.", "A label such as Ag1 counts that element's sites, in the structure's order.", "The formation energy is relative to hcp Mg and fcc Ag.", "The relaxed crystal is itself among the listed phases, one from the Materials Project."], "caution": "Some of these results are doubtful; see the notes after them.", "structure": {"cell": {"a": 5.031, "c": 14.3}, "sites": [["Mg", "3a", 0, 0, 0], ["Ag", "6c", 0, 0, 0.3324], ["Ag", "9e", 0.6682, 0, 0.5]], "relaxed_in": "r²SCAN", "before_relaxation": {"source": "a calculated one from the Materials Project", "space_group": "R32", "cell": {"a": 5.026, "c": 14.35}, "sites": [["Mg", "3a", 0, 0, 0], ["Ag", "6c", 0, 0, 0.3326], ["Ag", "9e", 0.6678, 0, 0.5]]}}, "values": {"formation_energy_eV_per_atom": -0.077, "energy_above_hull_meV_per_atom": 10, "cohesive_energy_eV_per_atom": 2.75, "band_gap_eV": 0.0, "states_at_fermi_level_per_eV_per_atom": 0.28, "unenhanced_sommerfeld_coefficient_mJ_per_K2_per_mol_of_atoms": 0.67, "density_g_per_cm3": 8.96, "volume_Å3_per_atom": 17.41, "magnetic_order": "none", "dimensions_of_bonding": 3, "is_polar": false, "nearest_neighbours_Å": {"Ag–Ag": 2.89, "Mg–Ag": 2.9}, "neighbours": {"Mg": "12 Ag (6 at 2.90 and 6 at 2.92 Å) [anticuboctahedron]", "Ag1": "3 Mg at 2.90 Å and 9 Ag (3 at 2.90, 3 at 2.91 and 3 at 2.92 Å) [anticuboctahedron]", "Ag2": "10 Ag (2 at 2.89, 6 at 2.91 and 2 at 2.92 Å) and 2 Mg at 2.92 Å [anticuboctahedron]"}, "lowest_mixture_of_other_formulas": [{"formula": "Mg3Ag13", "space_group": "P4mm", "share_of_atoms": 0.889, "formation_energy_eV_per_atom": -0.098, "structure_is_by_analogy": true}, {"formula": "Ag", "share_of_atoms": 0.111}], "energy_above_that_mixture_meV_per_atom": 10}, "notes_on_the_results": {"notes": ["Another structure of this formula, one from the Materials Project in space group P-62m, lies 3 meV per atom below the crystal, which counts as a tie, and has nearly the same volume.", "No lower state came from starting with parallel spins."]}, "run_times": {"relaxation_and_ground_state": ["The learned potential PET-MAD, first guess at the structure, which DFT may not use (6 atoms): 15 s on 4 vCPUs (AMD EPYC).", "r²SCAN single point, 5 runs (6 atoms): from 8 s (7×7×7 k-mesh, spin-polarised, light settings) to 20 s (1,024 k-points) on 4 vCPUs (AMD EPYC), summing to 62 s.", "r²SCAN relaxation (6 atoms, 432 k-points, 6 steps): 14 s on 4 vCPUs (AMD EPYC).", "r²SCAN relaxation (6 atoms, 1,024 k-points, 4 steps): 11 s on 16 vCPUs (AMD EPYC).", "r²SCAN single point with band energies (6 atoms, 448 k-points, bands at 247 k-points): 29 s on 4 vCPUs (AMD EPYC).", "Together these used 11 vCPU-minutes."]}}